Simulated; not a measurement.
{"formula": "Ca2Mg3Ga", "space_group": "R-3m", "property": "electric field gradients and quadrupole couplings", "method": {"name": "r²SCAN", "program": "dft", "known_error": "In our tests on 74 crystals, 83 quadrupole couplings of various elements lay typically 10% from the measured ones, and within 25% four times in five, though small ones can be far off."}, "notes": ["The gradients are for atoms at rest. Vzz is the tensor's principal value of largest size. A coupling is the size of eQVzz/h, for the isotope's tabulated quadrupole moment Q (Stone, IAEA, INDC(NDS)-0833, 2021)."], "caution": "Some of these results are doubtful; see the notes after them.", "structure": {"cell": {"a": 6.01, "c": 14.796}, "sites": [["Ca", "6c", 0, 0, 0.3727], ["Mg", "9d", 0.5, 0, 0.5], ["Ga", "3a", 0, 0, 0]], "relaxed_in": "r²SCAN", "starting_structure": "a calculated one from the Alexandria database"}, "values": {"sites": {"Ca": {"Vzz_1e21_V_per_m2": -1.14, "asymmetry": 0.0, "isotope": "43Ca", "quadrupole_coupling_size_MHz": 1.12, "highest_NQR_line_MHz": 0.241}, "Mg": {"Vzz_1e21_V_per_m2": -0.38, "asymmetry": 0.42, "isotope": "25Mg", "quadrupole_coupling_size_MHz": 1.81, "highest_NQR_line_MHz": 0.526}, "Ga": {"Vzz_1e21_V_per_m2": 1.74, "asymmetry": 0.0, "Vzz_axis": "along c", "isotope": "69Ga", "quadrupole_coupling_size_MHz": 7.21, "highest_NQR_line_MHz": 3.6}}}, "ground_state": {"method": "r²SCAN", "program": "dft", "energy_above_hull_meV_per_atom": 45, "magnetic_order": "none"}, "notes_on_the_results": {"notes": ["At Ga, a coarser mesh of k-points changes the gradient by 7%.", "By Löwdin's projections, Ga's p orbital along the axis of Vzz holds 1.07 electrons, and the two across it 1.10 each on average. These counts move charge from anions to cations, so they compare only between sites with like neighbours, and to about 0.03 electron. In our tests an imbalance of under 0.2 electron followed the gradient poorly.", "At Ca and Mg, a coarser mesh of k-points may change the gradient by up to a quarter, or by 0.04 × 10²¹ V/m² where it is small."]}, "run_times": {"this_property": ["r²SCAN single point with electric field gradients (6 atoms, 14×14×14 k-mesh): 9 s on 16 vCPUs (AMD EPYC).", "r²SCAN single point with electric field gradients (6 atoms, 11×11×11 k-mesh): 13 s on 4 vCPUs (AMD EPYC).", "r²SCAN single point (6 atoms, 8×8×8 k-mesh): 11 s on 4 vCPUs (AMD EPYC).", "Together these used 4.0 vCPU-minutes."]}}